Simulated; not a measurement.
{"formula": "La2CoCrO6", "space_group": "R-3", "property": "magnetic ground state among collinear orders", "method": {"name": "r²SCAN+U (U = 2.3 eV on Co and 1 eV on Cr)", "program": "dft", "known_error": "On oxides and halides with a U in our tests, it told rightly whether a magnet has a net moment or is an antiferromagnet in 158 of 184, missed measured ordered moments by 0.3 μB on average, and gave an order to 10 of 11 that really have none. Its competing phases and elements may have used one too. Put on one zero, their energies agreed within 0.13 meV per atom in nine of ten, but about one magnetic run in fifty ended in another state."}, "notes": ["The moments are spins alone, and a site's is that within a sphere whose radius is about 0.4 of its atom's shortest bond.", "In our tests on oxides, the gap in r²SCAN with a U missed measured ones by 0.5 eV on average, and was about as often too wide as too narrow."], "caution": "Some of these results are doubtful; see the notes after them.", "structure": {"cell": {"a": 5.486, "c": 13.17}, "sites": [["La", "6c", 0, 0, 0.2494], ["Co", "3a", 0, 0, 0], ["Cr", "3b", 0, 0, 0.5], ["O", "18f", 0.0043, 0.444, 0.7493]], "relaxed_in": "r²SCAN+U (U = 2.3 eV on Co and 1 eV on Cr)", "starting_structure": "a calculated one from the Alexandria database"}, "values": {"magnetic_order": "ferromagnetic", "kind_of_order_is_decided_in_this_method": true, "net_moment_μB_per_formula_unit": 3.0, "magnetisation_T": 0.31, "site_moments_μB": {"Co": 0.06, "Cr": 2.38}, "list_of_orders": [{"order": "parallel spins", "energy_meV_per_magnetic_atom": 0}, {"order": "spins opposed in 2/3 of the Cr–Cr pairs at 5.41 Å", "energy_meV_per_magnetic_atom": 27}, {"order": "spins opposed in 1/6 of the Cr–Cr pairs at 5.41 Å", "energy_meV_per_magnetic_atom": 27}, {"order": "spins opposed in all of the Cr–Cr pairs at 5.41 Å", "energy_meV_per_magnetic_atom": 56}]}, "ground_state": {"method": "r²SCAN+U", "program": "dft", "energy_above_hull_meV_per_atom": 0}, "notes_on_the_results": {"notes": ["By their coarse meshes of k-points, the list's energies can be several meV off.", "This is the lowest state found from 11 collinear starts. The list's distances and energies, per Cr, are from rougher runs with fewer k-points, on the structure relaxed from parallel spins. With the two compared states relaxed and with the full k-points, the best other state lies 23 meV per Cr higher. The list leaves out further states, from +56 up.", "A run that starts from free atoms' orbitals, with high parallel spins, ends instead in another insulating state with moments of 3.0 μB. That lies 53 meV per atom above the lowest state that a search of the orbitals finds, with both on a starting guess that a learned potential had relaxed and DFT hadn't."]}}